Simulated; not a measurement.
{"formula": "KSmF4", "space_group": "Pnma", "property": "band gap under pressure", "method": {"name": "r²SCAN, from cells of slightly less and more volume with the shape and atoms relaxed, at 0 K", "program": "our DFT code", "known_error": "In our tests of r²SCAN on nine mostly stiff crystals without moments, the gap's dE/d ln V was on average 1.0 eV from the measured one and its dE/dP 7 meV per GPa, though a soft crystal's error per GPa can be many times that; none of those tests used our PAW files with 4f in the core."}, "notes": ["With 4f held in the core, the band edges are those of the other electrons, and the real crystal may have a 4f level between them.", "The remaining notes are on the crystal's structure and ground state.", "Sm is calculated as trivalent, with its 4f electrons held in the core, so their moment and levels are left out. Its PAW file is pslibrary's, regenerated with an added f projector that was set by agreement with VASP.", "Sm's empty 4f level may really lie below the conduction band, and narrow the gap.", "The gap in r²SCAN is usually too narrow, unless a real 4f level lies inside it."], "caution": "The crystal's structure or ground state is in some doubt; see the notes after the results.", "structure": {"cell": {"a": 6.154, "b": 3.673, "c": 15.447}, "sites": [["K", "4c", 0.2226, 0.25, 0.2024], ["Sm", "4c", 0.2514, 0.25, 0.9401], ["F", "4c", 0.0045, 0.25, 0.058], ["F", "4c", 0.0913, 0.25, 0.8082], ["F", "4c", 0.1045, 0.25, 0.3669], ["F", "4c", 0.1357, 0.25, 0.5367]], "relaxed_in": "r²SCAN", "starting_structure": "a measured one from the Crystallography Open Database"}, "values": {"gap_slope_with_pressure_meV_per_GPa": 104, "gap_slope_with_log_volume_eV": -7.04, "least_direct_gap_slope_with_log_volume_eV": -6.67, "hydrostatic_bulk_modulus_GPa": 67.8}, "ground_state": {"method": "r²SCAN", "program": "our DFT code", "energy_above_hull_meV_per_atom": 0, "band_gap_eV": 8.19, "magnetic_order_without_4f_moments": "none"}, "notes_on_the_results": {"notes": ["With 2% less and more volume (steps of 0.02 in ln V), and the shape and atoms relaxed, the pressure changes by +1.42 and −1.29 GPa, which is a bulk modulus of 67.8 GPa. Each 1% of volume changes a by 0.23%, b by 0.24% and c by 0.52%.", "The r²SCAN gap changes by +140 meV when squeezed and by −141 meV when stretched, so dE/d ln V is −7.04 eV and dE/dP is 103.7 meV per GPa.", "The least direct gap changes by +132 meV when squeezed and by −135 meV when stretched, so its dE/d ln V is −6.67 eV and its dE/dP is 98.4 meV per GPa.", "The remaining notes are on the crystal's structure and ground state.", "Learned potentials relaxed some other structures of this formula and put them higher, and DFT didn't calculate them, so one may still be lower."]}, "run_times": {"this_property": ["Our DFT code, r²SCAN relaxation in a fixed cell, 6 runs (24 atoms, 120 k-points): from 14 s (1 step) to 30 s (4 steps) on 16 vCPUs (AMD EPYC), summing to 2.1 min.", "Our DFT code, r²SCAN single point with band energies, 3 runs (24 atoms, bands at 38 k-points): from 10 s (24 k-points) to 12 s (30 k-points) on 16 vCPUs (AMD EPYC), summing to 33 s.", "Together these used 43 vCPU-minutes."]}}